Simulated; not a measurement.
{"formula": "NaPbVCl6", "space_group": "P312", "property": "refractive index and optical absorption", "method": {"name": "r²SCAN+U+rVV10 by independent particles, moved to HSE06's gap, without excitons, local fields, phonons or spin–orbit coupling", "program": "dft", "known_error": "We have no test on magnets, and in our tests on 54 other crystals with direct gaps over 1.2 eV, it missed the refractive index measured below the gap by 3% on average."}, "notes": ["In a magnet one shift for all transitions is crude, and those within an ion's own shell, which colour many such crystals, are missing. If p, d or f levels of Pb form a band edge, spin–orbit coupling mixes them, which can brighten a weak or forbidden transition, though not one that parity forbids, and can shrink the spread between polarisations.", "The onsets share the error of HSE06's gap. In our tests on 44 magnetic insulators of 3d metals, HSE06 missed the measured gap, mostly an edge of absorption, by 0.7 eV on average, and was usually too wide.", "The remaining notes are on the crystal's structure and ground state.", "In our tests on five chlorides and bromides, the gap in r²SCAN with a U was up to 1.5 eV too narrow.", "r²SCAN+U+rVV10 can choose the wrong magnetic order, or give one to a crystal that really has none."], "caution": "Some of these results are doubtful; see the notes after them.", "structure": {"cell": {"a": 6.665, "c": 5.978}, "sites": [["Na", "1a", 0, 0, 0], ["Pb", "1d", "1/3", "2/3", 0.5], ["V", "1e", "2/3", "1/3", 0], ["Cl", "6l", 0.3679, 0.0434, 0.7692]], "relaxed_in": "r²SCAN+U+rVV10 (U = 1 eV on V)", "starting_structure": "a calculated one from the Alexandria database"}, "values": {"refractive_index_at_long_wavelengths": 1.9, "electronic_permittivity": 3.63, "refractive_index_at_589_nm": 1.97, "refractive_index_at_589_nm_by_polarisation": {"across c": 1.96, "along c": 1.97}, "birefringence_at_long_wavelengths": 0.002, "birefringence_at_589_nm": 0.004, "abbe_number": 18, "onset_of_direct_absorption_at_1_per_μm_eV": 2.88, "onset_above_band_gap_eV": 0.01, "onset_of_direct_absorption_at_10_per_μm_eV": 4.26, "direct_absorption_at_589_nm_per_μm": 0, "efficiency_of_an_ideal_solar_cell_0.5_μm_thick_by_direct_absorption_percent": 3.2}, "ground_state": {"method": "r²SCAN+U+rVV10", "program": "dft", "energy_above_hull_meV_per_atom": 44, "magnetic_order": "antiferromagnetic", "kind_of_order_is_decided_in_this_method": false}, "notes_on_the_results": {"notes": ["Every transition is moved up by 1.26 eV, which makes the least direct gap 2.86 eV, as in HSE06. That is also its band gap.", "The transition across r²SCAN+U+rVV10's least direct gap is weak: its Kane energy 2|p|²/m is 0.03 eV, as a mean over polarisations (0.04 across c and 0.00 along c). No transition at that point up to 3.0 eV higher has a mean Kane energy of 1 eV.", "Some polarisation reaches 1 per μm at 2.86 eV, but from 3.06 to 3.47 eV none does, and only at 3.56 eV do they all. By axis, it is first reached at 2.86 eV across c and 3.48 eV along c. In between, the strongest absorption falls back to 0.00 per μm, at 3.12 eV.", "Up to 10 eV, the mean ε₂, smoothed by 0.1 eV, has peaks of 1.0 at 4.4 eV, 5.3 at 7.1 eV and 1.7 at 9.2 eV.", "Sunlight (AM1.5G) offers 2.6 mA/cm² above the band gap of 2.86 eV, of which a film 500 nm thick on a mirror, with no reflection at its front, absorbs 1.4. With only the radiative loss of a perfect absorber with that gap, a film's efficiency would be 3.2%.", "A weaker band lies below the main absorption, and the onset at 1 per μm may be either's.", "The remaining notes are on the crystal's structure and ground state.", "The magnetic order is undecided, since the lowest states are too close to rank with confidence.", "The gap depends on the order: in r²SCAN+U+rVV10 and on the same k-points, another state, with a net moment of 2.0 μB per formula unit, has a gap that is 0.22 eV narrower."]}, "run_times": {"this_property": ["HSE06 single point with band energies (18 atoms, 32 k-points, bands at 1 k-point, spin-polarised): 69 s on 16 vCPUs (Intel Xeon).", "r²SCAN+U+rVV10 single point with independent-particle optics (18 atoms, 144 k-points, 172 bands, k·p interpolation between the k-points, spin-polarised): 37 s on 16 vCPUs (AMD EPYC).", "r²SCAN+U+rVV10 single point with independent-particle optics (18 atoms, 144 k-points, 1 k-point for the optics, 42 empty bands, spin-polarised): 60 s on 16 vCPUs (Intel Xeon).", "Together these used 44 vCPU-minutes."]}}